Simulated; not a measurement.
{"formula": "La3Ni2Rh7", "space_group": "R-3m", "property": "Bader charges", "method": {"name": "r²SCAN, with Bader's analysis of the density", "program": "our DFT code", "known_error": "In our tests on over 100 crystals, our DFT code's and VASP's mean charges of an element differed by 0.01 e in the median, and by about 0.3 e at most, in perchlorates, where our DFT code's match a calculation with all the electrons."}, "notes": ["Sites are numbered by element in the order of the structure's list, and are given only where an element's atoms differ by 0.05 e or more.", "A Bader charge is not an oxidation state: in a salt it's usually smaller, and in an alloy it also counts how the atoms share the space.", "Our own script averages the atoms' charges, and gives any maximum of the density on a bond between two like atoms of a non-metal or metalloid to those atoms.", "Electrons between the atoms, as in an electride, count as an atom's unless the density has a maximum there."], "values": {"mean_charges_e": {"La": 1.45, "Ni": -0.05, "Rh": -0.61}, "charges_of_unlike_sites_e": {"La1": 1.56, "La2": 1.39, "Rh1": -0.7, "Rh2": -0.59}, "mean_basin_volumes_Å3": {"La": 19.6, "Ni": 12.3, "Rh": 17.9}}, "structure": {"cell": {"a": 5.313, "c": 25.635}, "sites": [["La", "3a", 0, 0, 0], ["La", "6c", 0, 0, 0.1387], ["Ni", "6c", 0, 0, 0.3331], ["Rh", "3b", 0, 0, 0.5], ["Rh", "18h", 0.1663, 0.8337, 0.2553]], "relaxed_in": "r²SCAN", "starting_structure": "a calculated one from the Open Quantum Materials Database"}, "ground_state": {"method": "r²SCAN", "program": "our DFT code", "energy_above_hull_meV_per_atom": 5, "magnetic_order": "none"}, "run_times": {"this_property": ["Our DFT code, r²SCAN single point with Bader charges (12 atoms, 500 k-points): 51 s on 4 vCPUs (AMD EPYC)."]}}